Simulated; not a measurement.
{"formula": "Cs2TaBr2Cl4", "space_group": "I4/mmm", "property": "electric field gradients and quadrupole couplings", "method": {"name": "r²SCAN+rVV10", "program": "dft", "known_error": "In our tests on 74 crystals, none a known magnet or with a U, 83 quadrupole couplings lay typically 10% from the measured ones, but small ones can be far off, and in four salts with nearly degenerate d orbitals Fe's Mössbauer splittings were mostly 1.6 to 3 times too large."}, "notes": ["The gradients are for atoms at rest. Vzz is the tensor's principal value of largest size. A coupling is the size of eQVzz/h, for the isotope's tabulated quadrupole moment Q (Stone, IAEA, INDC(NDS)-0833, 2021).", "Spin–orbit coupling is left out, which can move the gradients at and beside Ta. In our tests it moved some heavy elements' by next to nothing, and Bi's in Bi₂Se₃ by over half.", "The gradients are those of the magnetic state, whose order, uneven filling of the orbitals or slight distortion can give a site a gradient or an asymmetry that the structure's symmetry forbids. Where it makes a site's atoms differ, the largest is given. An NQR line leaves out the hyperfine field of that order, which would split it.", "The remaining notes are on the crystal's structure and ground state.", "Without a U, the gap in r²SCAN+rVV10 of a compound with moments on an open d shell can be several times too narrow.", "The magnetic orders were compared without spin–orbit coupling, which is strong on Ta, and can change which is lowest.", "r²SCAN+rVV10 can choose the wrong magnetic order, or give one to a crystal that really has none."], "caution": "The crystal's structure or ground state is in some doubt; see the notes after the results.", "values": {"sites": {"Cs": {"Vzz_1e21_V_per_m2": 2.12, "asymmetry": 0.78, "isotope": "133Cs", "quadrupole_coupling_size_MHz": 0.176, "highest_NQR_line_MHz": 0.035}, "Ta": {"Vzz_1e21_V_per_m2": 21.6, "asymmetry": 0.67, "isotope": "181Ta", "quadrupole_coupling_size_MHz": 1654, "highest_NQR_line_MHz": 338}, "Br": {"Vzz_1e21_V_per_m2": 18.8, "asymmetry": 0.44, "isotope": "79Br", "quadrupole_coupling_size_MHz": 140, "highest_NQR_line_MHz": 72.3}, "Cl": {"Vzz_1e21_V_per_m2": 7.35, "asymmetry": 0.33, "Vzz_axis": "at right angles to c (towards a neighbouring Ta)", "isotope": "35Cl", "quadrupole_coupling_size_MHz": 14.5, "highest_NQR_line_MHz": 7.39}}}, "structure": {"cell": {"a": 7.367, "c": 10.36}, "sites": [["Cs", "4d", 0, 0.5, 0.25], ["Ta", "2a", 0, 0, 0], ["Br", "4e", 0, 0, 0.2501], ["Cl", "8h", 0.2311, 0.2311, 0]], "relaxed_in": "r²SCAN+rVV10", "starting_structure": "a calculated one, made by putting other elements into a structure from the Materials Project or the Crystallography Open Database and relaxing it with the learned potential PET-OMat"}, "ground_state": {"method": "r²SCAN+rVV10", "program": "dft", "energy_above_hull_meV_per_atom": 0, "magnetic_order": "ferromagnetic", "kind_of_order_is_decided_in_this_method": false}, "notes_on_the_results": {"notes": ["By Löwdin's projections, Cl's p orbital along the axis of Vzz holds 1.71 electrons, and the two across it 1.83 each on average. These counts move charge from anions to cations, so they compare only between sites with like neighbours, and to about 0.03 electron. In our tests an imbalance of under 0.2 electron followed the gradient poorly.", "The remaining notes are on the crystal's structure and ground state.", "The crystal's relaxation began in space group Fmmm with 9 atoms in the primitive cell, and ended within 0.03 Å of the higher symmetry of space group I4/mmm.", "The magnetic order is undecided, since the lowest states are too close to rank with confidence.", "The gap depends on the order: in r²SCAN+rVV10 and on the same k-points, another state, with opposed spins and no net moment, has a gap that is 0.20 eV wider.", "A distortion to a lower symmetry strains the crystal by up to 0.3% and shifts atoms by up to 0.02 Å, which is averaged out in the structure that is given."]}, "run_times": {"this_property": ["r²SCAN+rVV10 single point with electric field gradients (18 atoms, 64 k-points, spin-polarised): 47 s on 16 vCPUs (Intel Xeon).", "r²SCAN+rVV10 single point (18 atoms, 64 k-points, spin-polarised): 1.9 min on 16 vCPUs (Intel Xeon).", "Together these used 43 vCPU-minutes."]}}